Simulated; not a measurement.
{"property": "XPS core-level shifts at a defect", "host": "monoclinic ZrO₂", "formula": "ZrO2", "space_group": "P2_1/c", "defect": "Si on a site of Zr next to Y on a site of Zr", "symbol": "Si_Zr–Y_Zr(-1)", "charge": -1, "series": ["Core-level shifts of Si in monoclinic ZrO₂", "Core-level shifts of Y in monoclinic ZrO₂", "Core-level shifts of the host's atoms around a guest on a site of Zr next to Y on a site of Zr in monoclinic ZrO₂"], "method": "Every value is calculated by DFT, and not measured, in the plane-wave PAW program VASP 6.6.1. The cell has 144 sites, on a lattice from r²SCAN in our DFT code, with one mean-value k-point, a cutoff of 410 eV and the PAW files O, Si_GW, Y_sv and Zr_sv. The start is the lowest state of this charge in an earlier search of many sites, shapes and spins, in r²SCAN and HSE06. Its relaxation is in the meta-GGA r²SCAN, as a closed shell. That state's bonds, charges and core levels are used to choose at most three atoms, within 5.5 Å of the defect. On that structure, r²SCAN, the screened hybrid HSE06 and the GGA PBEsol give each one's binding energy as the difference of two total energies (ΔSCF), without and with a whole core hole. Its electron leaves the cell, the valence electrons relax, and the atoms and the other core electrons are held. The hole has no spin, and there is no spin–orbit coupling. Such an energy holds a constant of the PAW file, so only its shift is given, from a reference in the same supercell. Our own code aligns each cell with the perfect one by its far atoms' core levels, and takes out the potential of a charged defect's images, as Kumagai and Oba's point charges (Phys. Rev. B 89, 195205) in the crystal's calculated static permittivity. Bader charges are from critic2, with the smooth valence density summed in the whole density's basins, so they can differ from all-electron ones. The warm-ups start from neutral atoms' density, which in a charged cell draws a harmless warning from VASP's mixer (BRMIX).", "definitions": "A positive shift is to a higher binding energy. It's that between two peaks of one sample, with one Fermi level, in the limit of few defects. A defect that moves the Fermi level also moves all the peaks together, which isn't counted. A charged defect's own potential is counted, with no screening by free carriers or by a nearby defect of the other sign. The initial-state part is from the Kohn–Sham core level in the ground state, and the screening part is the rest, which is negative where the electrons screen the hole better than at the reference. The final state is the one that an SCF with a closed shell reached, and there are no satellites, widths or intensities. Few atoms lie beside a dilute defect, so a shift doesn't show that its peak could be seen. A small v is a vacancy.", "lab_check": "This method missed its lab check, whose mark was a mean miss of 25%. On 36 shifts of a host's atom with one or two known bonds changed, r²SCAN's mean miss was 0.63 eV, or 56% of the measured shifts' mean size (59% in HSE06 and 52% in PBEsol). Of the 34 that were measured at 0.3 eV or more, it gave 33 the right sign and 1 almost no shift, but it gave the smaller shift of Si–H in silicon the wrong sign. All are lines of O, C, Si, Ge or As, so no metal's line was checked, and none was measured at a lone defect in a bulk crystal. They are of the same bond at a surface, at an interface or in a film, where its strain, screening and charge differ. Our shift was too large in 13 of the 14 where our defect was charged (mostly O–H), and too small in 15 of the 22 where it was neutral. On 6 shifts between two forms of a guest, mostly in heavily doped or implanted samples, r²SCAN's mean miss was 2.55 eV (89%), with every sign right. Most of that miss is from two shifts in SiO₂ between forms of opposite charge, which it made about 2.5 times too large.", "known_error": "In our tests in r²SCAN, a cell about twice as large moved 35 shifts at 16 charged defects by a mean 0.02 eV (1.5% of their mean size) and at most 0.08, and 12 shifts at 6 neutral ones by a mean 0.04 eV (6%) and at most 0.15, at a deep defect in silicon. A cutoff of 600 eV with harder PAW files for the light elements moved 20 shifts by a mean 0.01 eV (0.7%). Like atoms' core levels in the perfect cells differ by up to 0.04 eV, and mostly by under 0.01, so a shift of under 0.1 eV means little. Searching 61 defects again, with three times the random moves, found a lower state at 7 of their 183 stable charges (4%).", "notes": ["In our tests on a few gas molecules, the frozen core of this PAW file for Si made Si 2p shifts about 10% larger than all-electron ΔSCF's in PySCF with bonds to F or Cl, and about 20% with bonds to O."], "lines": [{"line": "Si 2p", "atom": "Si1", "which": "the defect's own Si", "neighbours_in_r²SCAN": "4 O at 1.64 to 1.70 Å", "Bader_charge_in_r²SCAN_e": 3.15, "against": "the line of Si_Zr(0) in the same crystal", "shift_eV": {"r²SCAN": -0.31, "HSE06": -0.33, "PBEsol": -0.3}, "agreement_between_methods": "The three methods agree on the sign. They span 0.03 eV, or 10% of their mean size.", "parts_in_r²SCAN_eV": {"initial_state": -0.37, "screening": 0.06}, "alignment_and_images_included_in_r²SCAN_eV": -0.2, "reference_sites_in_r²SCAN": [{"neighbours": "4 O at 1.64 to 1.71 Å", "Bader_charge_e": 3.15}], "shift_in_r²SCAN_in_a_cell_of_288_sites_eV": -0.33}, {"line": "Y 3d", "atom": "Y2", "which": "the defect's own Y", "neighbours_in_r²SCAN": "7 O at 2.14 to 2.39 Å", "Bader_charge_in_r²SCAN_e": 2.24, "against": "the line of Y_Zr(-1) in the same crystal", "shift_eV": {"r²SCAN": 0.43, "HSE06": 0.46, "PBEsol": 0.41}, "agreement_between_methods": "The three methods agree on the sign. They span 0.05 eV, or 12% of their mean size.", "parts_in_r²SCAN_eV": {"initial_state": 0.43, "screening": 0.0}, "alignment_and_images_included_in_r²SCAN_eV": -0.05, "reference_sites_in_r²SCAN": [{"neighbours": "7 O at 2.17 to 2.36 Å", "Bader_charge_e": 2.23}], "shift_in_r²SCAN_in_a_cell_of_288_sites_eV": 0.41}, {"line": "O 1s", "atom": "O3", "which": "the O whose bonds the defect changes most, or one of several such, which is on or near a site of its own, 1.6 Å from the nearest part of the defect", "neighbours_in_r²SCAN": "1 Si at 1.64 Å, 1 Zr at 2.25 Å and 1 Y at 2.35 Å", "Bader_charge_in_r²SCAN_e": -1.51, "against": "the line of O on the same kind of site in the perfect crystal", "shift_eV": {"r²SCAN": 0.51, "HSE06": 0.5, "PBEsol": 0.44}, "shift_from_the_mean_line_of_all_its_sites_eV": {"r²SCAN": 0.28, "HSE06": 0.25, "PBEsol": 0.22}, "agreement_between_methods": "The three methods agree on the sign. They span 0.07 eV, or 14% of their mean size.", "parts_in_r²SCAN_eV": {"initial_state": -0.01, "screening": 0.52}, "alignment_and_images_included_in_r²SCAN_eV": -0.27, "reference_sites_in_r²SCAN": [{"share": 0.5, "neighbours": "4 Zr at 2.15 to 2.27 Å", "Bader_charge_e": -1.36, "shift_from_the_mean_eV": 0.22}, {"is_this_atom's": true, "share": 0.5, "neighbours": "3 Zr at 2.05 to 2.16 Å", "Bader_charge_e": -1.3, "shift_from_the_mean_eV": -0.22}], "shift_in_r²SCAN_in_a_cell_of_288_sites_eV": 0.48}], "structure_in_r²SCAN": {"shape": "One Si lies 0.80 Å from a 7-fold site of Zr, with 4 O at 1.64 to 1.70 Å. One Y lies on a 7-fold site of Zr, with 7 O at 2.14 to 2.39 Å. Those two atoms are 3.94 Å apart.", "largest_force_eV_per_Å": 0.04, "triplet_above_the_closed_shell_at_this_structure_and_k_point_eV": 4.29, "nearest_and_most_shifted_atoms": {"columns": "atom, x, y and z (Å from the defect's middle), Bader charge (e), and initial-state shift (eV; O 1s, Si 2p, Y 3d and Zr 3d) from its own site in the perfect crystal, or for one of the defect's own atoms from its reference", "rows": ["Si1 1.172 -1.523 -0.425 +3.15 -0.37", "Y2 -1.172 1.524 0.425 +2.24 +0.43", "O3 0.232 -0.185 -0.376 -1.51 -0.01", "O4 0.549 -2.559 0.677 -1.50 +0.37", "O5 0.639 -2.016 -1.924 -1.47 +0.39", "O6 2.765 -2.001 -0.781 -1.52 +0.36", "O7 0.581 2.694 0.794 -1.32 -0.47", "O8 -0.446 0.833 2.425 -1.31 -0.41", "O9 -1.983 3.093 -1.021 -1.37 -0.33", "O10 -2.885 0.378 1.477 -1.37 -0.40", "O11 -2.363 0.447 -1.248 -1.37 -0.05", "O12 -2.401 3.142 1.679 -1.36 -0.26", "O13 2.863 0.648 -1.282 -1.30 -0.58", "Zr14 -0.902 -0.614 -2.275 +2.63 -0.12", "O15 2.902 -2.259 1.863 -1.30 -0.70", "Zr16 2.077 -3.322 -2.678 +2.65 -0.01", "O17 2.396 0.494 1.544 -1.30 -0.78", "Zr18 3.434 -0.618 3.040 +2.65 -0.38"]}, "references": {"Si_Zr(0)": "One Si lies 0.75 Å from a 7-fold site of Zr, with 4 O at 1.64 to 1.71 Å.", "Y_Zr(-1)": "One Y lies on a 7-fold site of Zr, with 7 O at 2.17 to 2.36 Å."}, "primitive_cell_Å": ["5.1534 0.0000 -0.0098", "0.0000 5.2249 0.0000", "-0.8617 0.0000 5.2606"], "supercell_matrix": [[-1, -2, -1], [1, -2, 1], [-2, 1, 1]], "nearest_image_Å": 12.5}, "run_times": ["r²SCAN relaxation in VASP, with core levels and a triplet's single point, 3 runs (144 atoms): 869 to 1,979 s each on 16 vCPUs (AMD EPYC, Intel Xeon).", "r²SCAN relaxation of the perfect cell in VASP, with core levels and Bader charges (144 atoms): 405 s on 16 vCPUs (AMD EPYC).", "r²SCAN single point in VASP, and its Bader charges in critic2, 4 runs (144 atoms): 234 to 312 s each on 16 vCPUs (AMD EPYC, Intel Xeon).", "r²SCAN single points without a core hole and with each, in VASP, from a semilocal warm-up, 4 runs (144 atoms): 296 to 2,371 s each on 16 vCPUs (AMD EPYC, Intel Xeon).", "HSE06 single point without a core hole, in VASP, from a semilocal warm-up, 4 runs (144 atoms): 1,072 to 1,501 s each on 16 vCPUs (AMD EPYC, Intel Xeon).", "HSE06 single point with a core hole, in VASP, from a semilocal warm-up, 7 runs (144 atoms): 1,108 to 1,545 s each on 16 vCPUs (AMD EPYC, Intel Xeon).", "PBEsol single points without a core hole and with each, in VASP, from a semilocal warm-up, 4 runs (144 atoms): 230 to 879 s each on 16 vCPUs (AMD EPYC, Intel Xeon).", "PBEsol single point without a core hole, in VASP, from a semilocal warm-up (144 atoms): 140 s on 16 vCPUs (AMD EPYC).", "r²SCAN relaxation in VASP, with core levels and a triplet's single point, 3 runs (288 atoms): 3,461 to 4,386 s each on 32 vCPUs (AMD EPYC, Intel Xeon).", "r²SCAN relaxation of the perfect cell in VASP, with core levels (288 atoms): 1,316 s on 32 vCPUs (AMD EPYC).", "r²SCAN single points without a core hole and with each, in VASP, from a semilocal warm-up, 4 runs (288 atoms): 828 to 3,829 s each on 32 vCPUs (AMD EPYC, Intel Xeon)."]}